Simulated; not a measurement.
{"formula": "NaHg2O2Cl", "space_group": "P6_222", "property": "Bader charges", "method": {"name": "r²SCAN, with Bader's analysis of the density", "program": "our DFT code", "known_error": "In our tests on over 100 crystals, our DFT code's and VASP's mean charges of an element differed by 0.01 e in the median, and by about 0.3 e at most, in perchlorates, where our DFT code's match a calculation with all the electrons."}, "notes": ["A Bader charge is not an oxidation state: in a salt it's usually smaller, and in an alloy it also counts how the atoms share the space.", "Our own script averages the atoms' charges, and gives any maximum of the density on a bond between two like atoms of a non-metal or metalloid to those atoms.", "The values leave out spin–orbit coupling.", "The remaining notes are on the crystal's structure and ground state.", "The gap in r²SCAN is typically 20 to 30% too narrow, by our tests."], "structure": {"cell": {"a": 6.543, "c": 9.615}, "sites": [["Na", "3a", 0, 0, 0], ["Hg", "6f", 0.5, 0, 0.1724], ["O", "6j", 0.1472, 0.2944, 0.5], ["Cl", "3d", 0.5, 0, 0.5]], "relaxed_in": "r²SCAN", "starting_structure": "a calculated one from the Open Quantum Materials Database"}, "values": {"mean_charges_e": {"Na": 0.89, "Hg": 0.93, "O": -1.02, "Cl": -0.72}, "mean_basin_volumes_Å3": {"Na": 9.2, "Hg": 23.4, "O": 15.4, "Cl": 32.0}}, "ground_state": {"method": "r²SCAN", "program": "our DFT code", "energy_above_hull_meV_per_atom": 0, "magnetic_order": "none"}, "run_times": {"this_property": ["Our DFT code, r²SCAN single point with Bader charges (18 atoms, 144 k-points): 59 s on 4 vCPUs (Intel Xeon)."]}}